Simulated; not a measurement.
{"formula": "Na2DyHoTe4", "space_group": "P2/m", "property": "refractive index and optical absorption", "method": {"name": "r²SCAN+rVV10 by independent particles, moved to HSE06's gap, without excitons, local fields, phonons or spin–orbit coupling", "program": "our DFT code", "known_error": "We have no test with 4f electrons held in the core, and in our tests on 54 other crystals with direct gaps over 1.2 eV, it missed the refractive index measured below the gap by 3% on average."}, "notes": ["If p, d or f levels of Te form a band edge, spin–orbit coupling mixes them, which can brighten a weak or forbidden transition, though not one that parity forbids, and can shrink the spread between polarisations. The 4f electrons of Dy and Ho are held in the core, so every transition from or to them is missing, and the real crystal can absorb light below these onsets.", "The onsets share the error of HSE06's gap. In our tests on six semiconductors with 4f electrons in the core, HSE06's gap was narrower than the measured one, mostly an edge of absorption, by 0.35 eV on average and by up to 0.6.", "The remaining notes are on the crystal's structure and ground state.", "Dy and Ho are calculated as trivalent, with their 4f electrons held in the core, so those moments and levels are left out. Their PAW files are pslibrary's, regenerated with an added f projector that was set by agreement with VASP.", "The gap in r²SCAN+rVV10 is typically 20 to 30% too narrow, by our tests.", "With spin–orbit coupling a gap in r²SCAN+rVV10 is usually too narrow, so it needn't be nearer the real one than the gap without.", "The ground state's values with spin–orbit coupling are our DFT code's without it, plus the changes that VASP finds in r²SCAN, since our DFT code can't add it with our PAW files that hold 4f electrons in the core."], "caution": "Some of these results are doubtful; see the notes after them.", "values": {"refractive_index_at_long_wavelengths": 2.62, "electronic_permittivity": 6.88, "refractive_index_at_589_nm": 2.96, "refractive_index_at_589_nm_by_polarisation": {"perpendicular to the ab plane": 2.74, "along b": 3.06, "along a": 3.06}, "birefringence_at_long_wavelengths": 0.176, "birefringence_at_589_nm": 0.321, "abbe_number": null, "onset_of_direct_absorption_at_1_per_μm_eV": 2.87, "onset_above_band_gap_eV": 1.09, "onset_of_direct_absorption_at_10_per_μm_eV": 2.94, "direct_absorption_at_589_nm_per_μm": 0, "efficiency_of_an_ideal_solar_cell_0.5_μm_thick_by_direct_absorption_percent": 3.6}, "structure": {"cell": {"a": 7.58, "b": 4.381, "c": 7.842, "beta": 108.81}, "sites": [["Na", "1a", 0, 0, 0], ["Na", "1e", 0.5, 0.5, 0], ["Dy", "1f", 0, 0.5, 0.5], ["Ho", "1g", 0.5, 0, 0.5], ["Te", "2m", 0.2458, 0, 0.7349], ["Te", "2n", 0.2562, 0.5, 0.2656]], "relaxed_in": "r²SCAN+rVV10", "starting_structure": "a calculated one from the Alexandria database"}, "ground_state": {"method": "r²SCAN+rVV10", "program": "our DFT code", "energy_above_hull_meV_per_atom": 0, "magnetic_order_without_4f_moments": "none"}, "notes_on_the_results": {"notes": ["Every transition is moved up by 0.34 eV, which makes the least direct gap 1.78 eV, as in HSE06. That is also its band gap.", "The transition across r²SCAN+rVV10's least direct gap, at Γ, is forbidden or nearly so: its Kane energy 2|p|²/m is under 0.01 eV. The first transition at that point whose mean Kane energy is 1 eV or more lies 1.10 eV higher.", "Direct absorption that is under 1 per μm, but can still matter in a thick piece, begins at the least direct gap of 1.78 eV.", "Some polarisation reaches 1 per μm at 2.86 eV, and at 2.98 eV all of them do, a spread of 0.12 eV. The first polarisation lies along b and the last perpendicular to the ab plane, 90° apart.", "Up to 9 eV, the mean ε₂, smoothed by 0.1 eV, has peaks of 16 at 3.2 eV and 12 at 5.4 eV.", "The mean index rises by 0.4089 from 656 to 486 nm, for an Abbe number of 4.8, which doesn't count, since the crystal absorbs at or near those wavelengths.", "Sunlight (AM1.5G) offers 20.3 mA/cm² above the band gap of 1.78 eV, of which a film 500 nm thick on a mirror, with no reflection at its front, absorbs 2.8. With only the radiative loss of a perfect absorber with that gap, a film's efficiency would be 3.6%.", "Spin–orbit coupling, which is left out, narrows the least direct gap by an estimated 0.31 eV, and may move the onsets by as much. A solar cell's efficiency could be far from this one.", "The remaining notes are on the crystal's structure and ground state.", "The ground state's band edges weren't searched for again with spin–orbit coupling, so its gap with that may be too wide."]}, "run_times": {"this_property": ["Our DFT code, HSE06 single point with band energies (8 atoms, 54 k-points, bands at 3 k-points): 2.5 min on 16 vCPUs (Intel Xeon).", "Our DFT code, r²SCAN+rVV10 single point with independent-particle optics (8 atoms, 80 k-points, 106 bands, k·p interpolation between the k-points): 3.1 min on 4 vCPUs (Intel Xeon).", "Our DFT code, r²SCAN+rVV10 single point with independent-particle optics (8 atoms, 80 k-points, 1 k-point for the optics, 24 empty bands): 56 s on 4 vCPUs (Intel Xeon).", "Together these used 57 vCPU-minutes."]}}